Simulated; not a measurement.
{"formula": "TlV5S8", "space_group": "Cm", "property": "electric field gradients and quadrupole couplings", "method": {"name": "r²SCAN", "program": "dft", "known_error": "In our tests on 74 crystals, none a known magnet or with a U, 83 quadrupole couplings lay typically 10% from the measured ones, but small ones can be far off, and in four salts with nearly degenerate d orbitals Fe's Mössbauer splittings were mostly 1.6 to 3 times too large."}, "notes": ["The gradients are for atoms at rest. Vzz is the tensor's principal value of largest size. A coupling is the size of eQVzz/h, for the isotope's tabulated quadrupole moment Q (Stone, IAEA, INDC(NDS)-0833, 2021). A site's number counts its element's sites in the structure's order.", "Spin–orbit coupling is left out, which can move the gradients at and beside Tl. In our tests it moved some heavy elements' by next to nothing, and Bi's in Bi₂Se₃ by over half.", "We haven't compared a gradient at Tl with measurement, so the known error doesn't cover it.", "The gradients are those of the magnetic state, whose order, uneven filling of the orbitals or slight distortion can give a site a gradient or an asymmetry that the structure's symmetry forbids. Where it makes a site's atoms differ, the largest is given. An NQR line leaves out the hyperfine field of that order, which would split it.", "The remaining notes are on the crystal's structure and ground state.", "r²SCAN can choose the wrong magnetic order, or give one to a crystal that really has none."], "caution": "Some of these results are doubtful; see the notes after them.", "structure": {"cell": {"a": 17.69, "b": 3.495, "c": 8.598, "beta": 105.21}, "sites": [["Tl", "2a", 0, 0, 0], ["V", "2a", 0.1534, 0, 0.4715], ["V", "2a", 0.2067, 0, 0.8414], ["V", "2a", 0.4902, 0, 0.4981], ["V", "2a", 0.7841, 0, 0.1401], ["V", "2a", 0.8462, 0, 0.5097], ["S", "2a", 0.0718, 0, 0.6522], ["S", "2a", 0.2594, 0, 0.3322], ["S", "2a", 0.3327, 0, 0.0032], ["S", "2a", 0.4116, 0, 0.6785], ["S", "2a", 0.5799, 0, 0.3169], ["S", "2a", 0.6586, 0, 0.9797], ["S", "2a", 0.7372, 0, 0.6525], ["S", "2a", 0.9214, 0, 0.3272]], "relaxed_in": "r²SCAN", "starting_structure": "a measured one from the Crystallography Open Database"}, "values": {"sites": {"Tl": {"Vzz_1e21_V_per_m2": -5.59, "asymmetry": 0.53}, "V1": {"Vzz_1e21_V_per_m2": -4.65, "asymmetry": 0.99, "isotope": "51V", "quadrupole_coupling_size_MHz": 5.85, "highest_NQR_line_MHz": 1.12}, "V2": {"Vzz_1e21_V_per_m2": 2.54, "asymmetry": 0.45, "Vzz_axis": "at 29° to its shortest bond (to S)", "isotope": "51V", "quadrupole_coupling_size_MHz": 3.19, "highest_NQR_line_MHz": 0.669}, "V3": {"Vzz_1e21_V_per_m2": 2.96, "asymmetry": 0.42, "Vzz_axis": "towards a neighbouring S", "isotope": "51V", "quadrupole_coupling_size_MHz": 3.72, "highest_NQR_line_MHz": 0.783}, "V4": {"Vzz_1e21_V_per_m2": 3.04, "asymmetry": 0.27, "Vzz_axis": "at 19° to its shortest bond (to S)", "isotope": "51V", "quadrupole_coupling_size_MHz": 3.83, "highest_NQR_line_MHz": 0.814}, "V5": {"Vzz_1e21_V_per_m2": 2.89, "asymmetry": 0.36, "Vzz_axis": "towards a neighbouring S", "isotope": "51V", "quadrupole_coupling_size_MHz": 3.63, "highest_NQR_line_MHz": 0.767}, "S1": {"Vzz_1e21_V_per_m2": 3.87, "asymmetry": 0.2, "isotope": "33S", "quadrupole_coupling_size_MHz": 6.49, "highest_NQR_line_MHz": 3.27}, "S2": {"Vzz_1e21_V_per_m2": -2.52, "asymmetry": 0.3, "isotope": "33S", "quadrupole_coupling_size_MHz": 4.23, "highest_NQR_line_MHz": 2.15}, "S3": {"Vzz_1e21_V_per_m2": -2.46, "asymmetry": 0.25, "isotope": "33S", "quadrupole_coupling_size_MHz": 4.14, "highest_NQR_line_MHz": 2.09}, "S4": {"Vzz_1e21_V_per_m2": -2.02, "asymmetry": 0.28, "isotope": "33S", "quadrupole_coupling_size_MHz": 3.4, "highest_NQR_line_MHz": 1.72}, "S5": {"Vzz_1e21_V_per_m2": -1.33, "asymmetry": 0.64, "isotope": "33S", "quadrupole_coupling_size_MHz": 2.24, "highest_NQR_line_MHz": 1.19}, "S6": {"Vzz_1e21_V_per_m2": -2.39, "asymmetry": 0.31, "isotope": "33S", "quadrupole_coupling_size_MHz": 4.0, "highest_NQR_line_MHz": 2.03}, "S7": {"Vzz_1e21_V_per_m2": -3.06, "asymmetry": 0.16, "isotope": "33S", "quadrupole_coupling_size_MHz": 5.14, "highest_NQR_line_MHz": 2.58}, "S8": {"Vzz_1e21_V_per_m2": 2.8, "asymmetry": 0.28, "isotope": "33S", "quadrupole_coupling_size_MHz": 4.7, "highest_NQR_line_MHz": 2.38}}}, "ground_state": {"method": "r²SCAN", "program": "dft", "energy_above_hull_meV_per_atom": 0, "magnetic_order": "ferrimagnetic"}, "notes_on_the_results": {"notes": ["By Löwdin's projections, V1's d orbitals hold 3.66 electrons, and dxy + dx²−y² − (dxz + dyz)/2 − dz² is −0.30, with z along the axis of Vzz; V3's d orbitals hold 3.71 electrons, and dxy + dx²−y² − (dxz + dyz)/2 − dz² is +0.21, with z along the axis of Vzz; V4's d orbitals hold 3.72 electrons, and dxy + dx²−y² − (dxz + dyz)/2 − dz² is +0.22, with z along the axis of Vzz. These counts move charge from anions to cations, so they compare only between sites with like neighbours, and to about 0.03 electron. A positive imbalance makes Vzz more positive, but uneven p orbitals, which aren't counted, often outweigh it.", "Where the asymmetry is near 1, Vzz's sign and axis say little.", "The remaining notes are on the crystal's structure and ground state.", "Its volume ends 8% larger than in the measured structure from which it began, which is beyond the usual error.", "The crystal's relaxation began in space group C2 with 14 atoms in the primitive cell, and didn't keep that symmetry.", "Calculated moments can open a gap as narrow as this crystal's in one that is really a metal, as r²SCAN's do in TaSe₂, though a real gap may also be wider."]}, "run_times": {"this_property": ["r²SCAN single point with electric field gradients (14 atoms, 176 k-points, spin-polarised): 51 s on 16 vCPUs (AMD EPYC).", "r²SCAN single point (14 atoms, 176 k-points, spin-polarised): 67 s on 16 vCPUs (AMD EPYC).", "Together these used 31 vCPU-minutes."]}}